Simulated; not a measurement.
{"formula": "Rb4SrF6", "space_group": "R-3c", "property": "band gap", "method": {"name": "HSE06, without phonons or spin–orbit coupling, but for the values that name the coupling", "program": "dft"}, "structure": {"cell": {"a": 10.934, "c": 13.614}, "sites": [["Rb", "6a", 0, 0, 0.25], ["Rb", "18e", 0.3579, 0, 0.25], ["Sr", "6b", 0, 0, 0], ["F", "36f", 0.0266, 0.1881, 0.3966]], "relaxed_in": "r²SCAN", "starting_structure": "a calculated one from the Alexandria database"}, "values": {"band_gap_eV": 7.88, "gap_type": "direct", "valence_top_at": "Γ", "conduction_bottom_at": "Γ", "least_direct_gap_eV": 7.88, "band_gap_with_spin_orbit_eV": 7.86}, "ground_state": {"method": "r²SCAN", "program": "dft", "energy_above_hull_meV_per_atom": 49, "band_gap_eV": 6.62, "magnetic_order": "none"}, "notes_on_the_results": {"notes": ["The gap with spin–orbit coupling is HSE06's, less the 0.02 eV that the coupling takes from the gap in r²SCAN on this structure."], "on_the_method": {"known_error": "In our tests on 19 halides to which it gave over 6 eV, HSE06 was 2 eV narrower than the measured gap on average."}}, "run_times": {"this_property": ["HSE06 single point with band energies (22 atoms, 3×3×3 k-mesh, bands at 3 k-points): 46 s on 16 vCPUs (AMD EPYC).", "r²SCAN+SOC single point with band energies (22 atoms, 3×3×3 k-mesh, with a search for the band edges over many further k-points): 21 s on 16 vCPUs (Intel Xeon).", "Together these used 18 vCPU-minutes.", "Of these, the runs added for a study of the band edges with spin–orbit coupling (methods run: r²SCAN+SOC) used 5.6 vCPU-minutes.", "A calculation may also rest on runs that weren't added for it."]}}